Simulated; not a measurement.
{"formula": "C10H9ClO3", "space_group": "P-1", "property": "spin–orbit splittings at the band edges", "method": {"name": "r²SCAN with spin–orbit coupling", "program": "dft", "known_error": "In our tests on 11 semiconductors with no atom heavier than tellurium, r²SCAN's split-off energies were typically 5% under the measured ones (in Carrier and Wei, arXiv:cond-mat/0403409), while its gaps are usually too narrow, and its spin splittings have had only one test against measurement (Sakano et al., arXiv:1205.3005)."}, "notes": ["The bands, and so the gap, were made self-consistent with spin–orbit coupling, with no atom moved.", "The crystal has an inversion, which with time reversal keeps every level twofold, so no band's spins are split.", "Coordinates of k are in the reciprocal axes of the conventional cell.", "The remaining notes are on the crystal's structure and ground state.", "In a crystal of molecules, the gap in r²SCAN+rVV10 was typically 35 to 45% narrower than by G₀W₀ in our tests."], "structure": {"cell": {"a": 4.951, "b": 7.838, "c": 11.799, "alpha": 99.82, "beta": 88.74, "gamma": 101.4}, "sites": [["C", "2i", 0.0073, 0.0586, 0.3263], ["C", "2i", 0.0563, 0.7789, 0.6665], ["C", "2i", 0.1357, 0.1051, 0.748], ["C", "2i", 0.2193, 0.0391, 0.4047], ["C", "2i", 0.2462, 0.7205, 0.7346], ["C", "2i", 0.3231, 0.7975, 0.8487], ["C", "2i", 0.3515, 0.5696, 0.6848], ["C", "2i", 0.3889, 0.4132, 0.1421], ["C", "2i", 0.4624, 0.4936, 0.2542], ["C", "2i", 0.5016, 0.7312, 0.91], ["H", "2i", 0.0439, 0.3213, 0.4027], ["H", "2i", 0.1603, 0.217, 0.7032], ["H", "2i", 0.2301, 0.9051, 0.8911], ["H", "2i", 0.2448, 0.4636, 0.095], ["H", "2i", 0.3349, 0.0928, 0.779], ["H", "2i", 0.3334, 0.3856, 0.5502], ["H", "2i", 0.374, 0.6048, 0.2946], ["H", "2i", 0.4182, 0.8718, 0.4485], ["H", "2i", 0.4428, 0.2089, 0.002], ["O", "2i", 0.2697, 0.8785, 0.3924], ["O", "2i", 0.2669, 0.4947, 0.5769], ["O", "2i", 0.3452, 0.1607, 0.4782], ["Cl", "2i", 0.0591, 0.829, 0.1244]], "relaxed_in": "r²SCAN+rVV10", "starting_structure": "a measured one from the Crystallography Open Database"}, "values": {"r²SCAN_gap_without_the_coupling_eV": 2.35, "r²SCAN_gap_with_the_coupling_eV": 2.35, "valence_top_at": "near k = (−0.48, 0.33, 0.21)", "conduction_bottom_at": "zone-boundary point k = (0.5, −0.5, 0)", "valence_spin_splitting_meV": 0, "valence_spin_splitting_coefficient_α_eV_Å": 0, "conduction_spin_splitting_meV": 0, "conduction_spin_splitting_coefficient_α_eV_Å": 0}, "ground_state": {"method": "r²SCAN+rVV10", "program": "dft", "energy_above_hull_meV_per_atom": 209, "magnetic_order": "none"}, "notes_on_the_results": {"notes": ["Without the coupling, neither edge is a threefold level that lies clear of the other bands, so no split-off energy is given.", "The remaining notes are on the crystal's structure and ground state.", "Its volume ends 5% smaller than in the measured structure from which it began. The calculation leaves out thermal and zero-point expansion."]}, "run_times": {"this_property": ["r²SCAN single point, 2 runs (46 atoms): 8 s (24 k-points) and 19 s (112 k-points) on 16 vCPUs (AMD EPYC).", "r²SCAN single point with band energies, 2 runs (46 atoms, 24 k-points): 12 s (bands at 47 k-points) and 20 s (bands at 109 k-points) on 16 vCPUs (AMD EPYC).", "r²SCAN+SOC single point with band energies (46 atoms, 24 k-points, with a search for the band edges over many further k-points): 22 s on 16 vCPUs (AMD EPYC).", "Together these used 22 vCPU-minutes."]}}